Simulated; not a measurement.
{"formula": "TlCoCrCl6", "space_group": "C2", "property": "magnetic ground state among collinear orders", "method": {"name": "r²SCAN+U+rVV10 (U = 2.3 eV on Co and 1 eV on Cr)", "program": "dft", "known_error": "On oxides and halides with a U in our tests, it told rightly whether a magnet has a net moment or is an antiferromagnet in 158 of 184, missed measured ordered moments by 0.3 μB on average, and gave an order to 10 of 11 that really have none. Its competing phases and elements may have used any of our builds. Put on one zero, their energies agreed within 0.13 meV per atom in nine of ten, but about one magnetic run in fifty ended in another state."}, "notes": ["The moments are spins alone, and a site's is that within a sphere whose radius is about 0.4 of its atom's shortest bond.", "A label such as Cl3 counts that element's sites, in the structure's order.", "The values with spin–orbit coupling rest on a further run, with no atom moved and the spins started along c. All the others leave it out.", "The crystal's structure is within 0.1 Å of space group P312.", "In our tests on five chlorides and bromides, the gap in r²SCAN with a U was up to 1.5 eV too narrow.", "With a U, an order of the d orbitals can distort a crystal far more than it really does."], "caution": "Some of these results are doubtful; see the notes after them.", "values": {"magnetic_order": "ferrimagnetic", "kind_of_order_is_decided_in_this_method": true, "net_moment_μB_per_formula_unit": 0.0, "site_moments_μB": {"Co": 2.66, "Cr": -2.74, "Cl3": 0.05, "Cl2": 0.05, "Cl1": 0.05}, "with_spin_orbit": {"sizes_of_spin_moments_μB": {"Co": 2.66, "Cr": 2.74}}, "without_it_on_the_same_k_points": {"sizes_of_spin_moments_μB": {"Co": 2.66, "Cr": 2.74}}, "list_of_orders": [{"order": "spins opposed in all of the Co–Cr pairs at 3.58 Å, none of the Co–Co pairs at 6.20 Å and all at 7.05 Å", "energy_meV_per_magnetic_atom": -6.6}, {"order": "the ground state's order (spins opposed in all of the Co–Cr pairs at 3.58 Å, none of the Co–Co pairs at 6.20 Å and none at 7.05 Å)", "energy_meV_per_magnetic_atom": -6.4}, {"order": "spins opposed in 2/3 of the Co–Cr pairs at 3.58 Å, none of the Co–Co pairs at 6.20 Å and all at 7.05 Å", "energy_meV_per_magnetic_atom": -4.8}, {"order": "parallel spins", "energy_meV_per_magnetic_atom": 0}]}, "structure": {"cell": {"a": 6.193, "b": 10.779, "c": 7.047, "beta": 90.08}, "sites": [["Tl", "2a", 0, 0, 0], ["Co", "2b", 0, 0.3332, 0.5], ["Cr", "2b", 0, 0.6662, 0.5], ["Cl", "4c", 0.1296, 0.5049, 0.6948], ["Cl", "4c", 0.1745, 0.8144, 0.6935], ["Cl", "4c", 0.1891, 0.1799, 0.6919]], "relaxed_in": "r²SCAN+U+rVV10 (U = 2.3 eV on Co and 1 eV on Cr)", "starting_structure": "a calculated one from the Alexandria database"}, "ground_state": {"method": "r²SCAN+U+rVV10", "program": "dft", "energy_above_hull_meV_per_atom": 41}, "notes_on_the_results": {"notes": ["By their coarse meshes of k-points, the list's energies can be several meV off.", "The crystal's relaxation began in space group P312 with 9 atoms in the primitive cell, and didn't keep that symmetry.", "Spins are opposed in all of the Co–Cr pairs at 3.58 Å.", "No state is clearly lower than this one, of those found from 13 collinear starts. The list's distances and energies, per Co or Cr atom, are from rougher runs with fewer k-points, on the structure relaxed from parallel spins. With the two compared states relaxed and with the full k-points, this state lies 6.5 meV per Co or Cr atom below parallel spins. The list leaves out further states, from −4.7 up.", "The electrons with a U may settle in several states, and this is the lowest that a search found in this cell. The orbitals with a U have less symmetry than the starting structure, and the atoms were free to follow. A run that starts from free atoms' orbitals, with high parallel spins, ends instead in a metal. That lies 102 meV per atom above the lowest state that a search of the orbitals finds, with both on a starting guess that a learned potential had relaxed and DFT hadn't."]}}